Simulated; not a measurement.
{"step": "Si2H6* + Cl* → SiH3SiH2* + HCl*", "covered_by": "Cl*, 10 in the cell, or 8.9 a nm²", "face": "Mo(110)", "about": "Part of a network of reactions for the thermal atomic layer deposition of Mo on itself. The slab was cut from the crystal at rev-vdW-DF2's lattice (a = 3.149 Å), and is 6.7 Å thick, with its lowest 50% of atoms held. In rev-vdW-DF2's tests of this slab with Cl, CO and an adatom, a finer k-mesh than the energies' moved an energy of adsorption by up to 0.03 eV (1.5%), a wider cell (where the site was the same) by 0.02 eV (0.8%), and more held layers by 0.02 eV (0.9%), where the percentages are of those energies' mean size. ", "method": "Plane-wave PAW DFT in our DFT code. rev-vdW-DF2 made the structures and vibrations, from starts that learned potentials proposed, and r²SCAN+rVV10, optB88-vdW and RPBE are single points on those structures. optB88-vdW is close kin to rev-vdW-DF2, so their agreement shows little. RPBE has no dispersion, so it binds large fragments too weakly, to the slab and to each other. A star marks what is adsorbed. Energies are electronic, with no zero-point energy unless they say so. PET-MAD ran with D3 dispersion. The slab is Mo64, with its lowest 32 atoms held, in a cell of 1.12 nm² by 27.5 Å, with a dipole correction. Its k-mesh is 2×2 shifted for structures and 3×3 for energies, which are extrapolated from a Gaussian smearing of 0.2 eV. Each energy had a search for lower electronic states. rev-vdW-DF2's also tested for a magnet, and the other methods have spin only where it found one. In a bond or a structure the slab's atoms are marked (s) and the layer's (l), and z is from the slab's highest atom under the layer alone. Atoms count as bonded within 1.22 times the sum of their covalent radii plus 0.1 Å, and hollows of different stacking aren't told apart. Wavenumbers are with the slab held still, so by the reduced mass the stretch of a bond to one of its atoms is too low, by up to about half where that atom is much the lighter. The layer is held still too, so the stretch of a heavy atom's bond to one of its light atoms can be several times too low. The layer's copies are spectators, and whatever the equation names is added to them. Every structure has that same count, which stay whole on the slab but are arranged anew, and its energy is taken against the layer alone, as its own search arranged it, which needn't be the lowest way. What is added can squeeze the spectators into the rest of a small cell, which can cost more than on a wide face at this coverage. Only a metal atom that is added, bare or in a complex, may bond to spectators, and not if one of its ligands is their like. Any other bond to one counts as another species, and so as another step. Whether such a layer would form, or last at a process's temperature, isn't tested here. Each reactant and product is at its lowest found, in a cell of its own with the whole layer. But Si2H6* was sought by landing the free molecule, so a lower form may lie behind a barrier. A path may pass through such a form, and the values still count from the given one.", "the_layer_alone_in_rev-vdW-DF2": {"copies_by_their_bonds": {"Cl to 3 Mo": 10}}, "search": "The learned potential PET-MAD began 36 scans and 80 guesses with the bonds half made, tried tops in 80 further arrangements of the spectators, and refined the lowest. DFT tried 1 of its lowest paths, and a lower one may exist. Moves between sites, of the spectators too, are taken to be faster than the step.", "known_errors": ["Against 15 barriers of small molecules on Ru, Rh, Ir and NiAl, derived from measurements (three are those of functionals that match molecular beams, one of them RPBE), the mean absolute error was 0.41 eV (46% of the mean size) in rev-vdW-DF2, 0.50 (55%) in r²SCAN+rVV10, 0.35 (39%) in optB88-vdW and 0.16 (18%) in RPBE. On average rev-vdW-DF2 put the 7 from the gas 0.56 eV (77%) too low, the 5 splittings on the surface 0.29 eV (31%) too low and the 3 recombinations 0.28 eV (22%) too high. In rev-vdW-DF2, 29 differences between them of over 0.2 eV (0.87 on average) were 58% off, and 86% had the right sign. So rev-vdW-DF2 missed our pass mark (0.2 eV and 25%, with differences under 50% off and 85% right in sign). RPBE met it. Trends between faces are barely tested. No measured case had a halogen, a precursor or a large ligand, or was on Mo or a silicide.", "That check is of clean faces. Among spectators only two values were checked, water's binding among O on Ru and CO's barrier to burning among O on Rh (with 0.44 of a layer, against the measured 0.5), and the mean absolute error was 0.18 eV (20% of the mean size) in rev-vdW-DF2, 0.33 (37%) in r²SCAN+rVV10, 0.18 (21%) in optB88-vdW and 0.27 (30%) in RPBE. These are too few for a pass.", "A lower arrangement may exist. A fragment that is no step's reactant has seldom had such a start.", "It found one for 1 of the 2 that had none.", "In 14 random cases with no spin in the narrower cells, VASP's r²SCAN+rVV10 gave the saddles' heights over their two ends within 0.008 eV of this program's on average (1.0% of their mean size), and 0.04 eV at worst."], "outcome": "On the lowest proposed path DFT couldn't converge this step's saddle, so the barrier is only an estimate, which may be too high or too low. The top is no stationary point: DFT relaxed it with its reacting coordinates held where PET-MAD's path was highest, and with springs on any other bond within the adsorbate that was about to part. ", "reaction_energy_eV": {"covered": {"rev-vdW-DF2": 0.61, "r²SCAN+rVV10": 0.9, "optB88-vdW": 0.69, "RPBE": 0.53, "range": "0.37 eV, 54% of their mean size (0.29 eV without RPBE)", "signs": "agree"}}, "in_rev-vdW-DF2": {"apart": {"Si2H6*": "it lies clear of the slab", "Cl*": "Cl to 3 Mo", "HCl*": "it lies clear of the slab", "SiH3SiH2*": "Si to 3 Mo; H to 1 Mo (×2)"}, "at_the_top": {"bonds_to_the_slab_Å": {"Si5–Mo(s)": [2.83, 2.94], "H6–Mo(s)": [2.06, 2.06], "Cl9–Mo(s)": [2.61, 2.93, 2.96]}, "own_bonds_Å": {"Si1–H2": 1.5, "Si1–H3": 1.5, "Si1–H4": 1.49, "Si1–Si5": 2.37, "Si5–H7": 1.5, "Si5–H8": 1.49, "H6–Cl9": 1.56}, "bader_charge_e": -0.71, "bader_charges_e": {"Si1": 1.9, "H2": -0.65, "H3": -0.64, "H4": -0.65, "Si5": 1.14, "H6": -0.12, "H7": -0.62, "H8": -0.62, "Cl9": -0.44}, "work_function_eV": {"the_layer_alone": 4.63, "with_it": 4.85}, "to_the_nearest_spectators_Å": ["Cl9–Cl(l) 3.01", "Cl9–Cl(l) 3.04", "Cl9–Cl(l) 3.13"]}}, "notes": ["HCl* is bound differently on the clean face (Cl to 1 Mo), so the two faces' values are of unlike states."], "doubts": ["Some of these results are doubtful; see the notes after them."], "notes_on_the_results": {"doubts": ["In rev-vdW-DF2 1 of 5 starts of Si2H6* didn't stay as they were. The lowest of those became SiH3SiH2* + H*, 0.31 eV above the given state, which may be short-lived.", "In rev-vdW-DF2 4 of 5 starts of HCl* on the clean face didn't stay as they were. The lowest of those became Cl* + H*, 2.54 eV below the given state, which may be short-lived.", "In rev-vdW-DF2 1 of 5 starts of SiH3SiH2* didn't stay as they were. The lowest of those became SiH3SiH* + H*, 0.11 eV below the given state, which may be short-lived."]}, "run_times": ["a search for a fragment's layers with the learned potential PET-MAD (80 atoms): 1,005 s on 16 vCPUs (AMD EPYC).", "anneals by molecular dynamics, and relaxations with a learned potential, and not DFT (74 atoms): 76 s on one shared H100.", "relaxations with a learned potential, and not DFT (74 atoms): 2 s on one shared H100.", "rev-vdW-DF2 relaxation of a slab in our DFT code, 5 runs (74 atoms): 46 to 707 s each on 16 vCPUs (AMD EPYC, Intel Xeon).", "rev-vdW-DF2 single point on a slab in our DFT code, with a search for lower electronic states, 4 runs (74 to 83 atoms): 33 to 441 s each on 16 vCPUs (AMD EPYC).", "a search for a fragment's poses with the learned potential PET-MAD (72 atoms): 119 s on 16 vCPUs (AMD EPYC).", "a search for a fragment's poses among spectators with the learned potential PET-MAD (82 atoms): 369 s on 16 vCPUs (AMD EPYC).", "a search for a step's saddles with the learned potential PET-MAD (83 atoms): 2,662 s on 16 vCPUs (AMD EPYC).", "rev-vdW-DF2 search for a saddle and its ends in our DFT code, with the learned potential PET-MAD choosing the steps (83 atoms): 4,022 s on 16 vCPUs (AMD EPYC).", "r²SCAN+rVV10 single point on a slab in our DFT code, with a search for lower electronic states, 2 runs (74 to 83 atoms): 185 to 307 s each on 16 vCPUs (AMD EPYC).", "optB88-vdW single point on a slab in our DFT code, with a search for lower electronic states, 2 runs (74 to 83 atoms): 51 to 71 s each on 16 vCPUs (AMD EPYC).", "RPBE single point on a slab in our DFT code, with a search for lower electronic states, 2 runs (74 to 83 atoms): 33 to 53 s each on 16 vCPUs (AMD EPYC).", "rev-vdW-DF2 force constants of an adsorbate by finite differences in our DFT code, 2 runs (83 atoms): 417 to 585 s each on 16 vCPUs (AMD EPYC)."]}